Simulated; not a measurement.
{"formula": "BiCu3O2(SeO3)2Cl", "space_group": "Pmn2_1", "property": "relaxed structure and ground state", "method": {"name": "revPBE+D3", "program": "dft", "in_general": "The crystal is relaxed with density functional theory in a plane-wave PAW code, using revPBE+D3, with spin. That is revPBE, a GGA functional, with the D3(BJ) correction for dispersion forces. DFT starts from a learned potential's guess (PET-MAD or PET-OMat) where that lies near the starting structure, and from the starting structure too where the guess goes far. A few collinear magnetic orders are tried wherever a moment survives, and the relaxation keeps the starting symmetry unless such an order lowers it. All this is at 0 K, for perfectly ordered crystals, without zero-point energy, spin–orbit coupling or a Hubbard U.", "caveats": ["Spin–orbit coupling, which is left out, may narrow or close this gap. In our tests on 266 insulators with bismuth, pooled over methods from PBE and r²SCAN to hybrids and G₀W₀, it took 0.45 eV off the gap in the median, and up to 1.7."]}, "caution": "Some of these results are doubtful; see the notes after them.", "structure": {"cell": {"a": 6.368, "b": 7.214, "c": 9.708}, "sites": [["Bi", "2a", 0, 0.2482, 0], ["Cu", "2a", 0, 0.7087, 0.0013], ["Cu", "4b", 0.2446, 0.4929, 0.2563], ["Se", "2a", 0, 0.8966, 0.3087], ["Se", "2a", 0, 0.8996, 0.6923], ["Cl", "2a", 0, 0.3457, 0.4808], ["O", "2a", 0, 0.5096, 0.1378], ["O", "2a", 0, 0.5115, 0.8654], ["O", "2a", 0, 0.9177, 0.1328], ["O", "2a", 0, 0.9179, 0.868], ["O", "4b", 0.2106, 0.7512, 0.6652], ["O", "4b", 0.2123, 0.7488, 0.3332]], "relaxed_in": "revPBE+D3", "starting_structure": "a measured one from the Crystallography Open Database", "before_relaxation": {"space_group": "Pmmn", "origin_choice": 2, "cell": {"a": 6.354, "b": 9.63, "c": 7.22}, "sites": [["Bi", "2a", 0.25, 0.25, 0.2416], ["Cu", "2a", 0.25, 0.25, 0.7922], ["Cu", "4c", 0, 0, 0], ["Se", "4e", 0.25, 0.557, 0.6096], ["Cl", "2b", 0.25, 0.75, 0.1488], ["O", "4e", 0.25, 0.1113, 0.9941], ["O", "4e", 0.25, 0.1173, 0.5872], ["O", "8g", 0.0409, 0.5836, 0.7552]]}}, "values": {"volume_Å3_per_atom": 14.87, "density_g_per_cm3": 5.37, "formation_energy_eV_per_atom": -0.685, "band_gap_eV": 0.67, "least_direct_gap_eV": 0.71, "magnetic_order": "antiferromagnetic", "net_spin_moment_μB_per_formula_unit": 0.0, "largest_atomic_spin_moment_μB": 0.58}, "measured": ["Measured at an unlisted temperature, in space group Pmmn: a = 6.354 Å, b = 9.630 Å and c = 7.220 Å (Pring et al., American Mineralogist 75, 1421, 1990; COD 9001309). The relaxed volume is 0.9% larger. The relaxed crystal is less symmetric than the measured one: its cell's shape differs by strains of up to 0.5%, and its atoms are displaced by up to 0.19 Å."], "notes_on_the_results": {"notes": ["Relaxed BiCu₃O₂(SeO₃)₂Cl: space group Pmn2_1, 30 atoms in the primitive cell, 14.87 Å³ per atom, 5.37 g/cm³", "The crystal began in space group Pmmn with 30 atoms in the primitive cell, and lost some of that symmetry.", "Neighbours: Bi has 8 O (2 at 2.31, 4 at 2.44 and 2 at 2.71 Å). Cu1 has 4 O at 1.94 to 1.99 Å, 2 Cl at 3.21 Å and 4 Cu (2 at 3.23 and 2 at 3.31 Å) [CuO₄ square, angles 81 to 97°]. Cu2 has 4 O (2 at 1.94, 1 at 1.99 and 1 at 2.00 Å), 2 Cl at 2.88 and 3.34 Å and 4 Cu at 3.11 to 3.31 Å [CuO₄Cl₂ octahedron, uneven bonds, angles 83 to 96°]. Se1 and Se2 have 3 O at 1.71 to 1.74 Å [SeO₃ trigonal pyramid]. Cl has 6 Cu (2 at 2.88, 2 at 3.21 and 2 at 3.34 Å). O1 and O2 have 3 Cu at 1.94 to 1.95 Å and 1 Bi at 2.31 Å. O3, O4, O5 and O6 have 1 Se at 1.71 to 1.74 Å, 1 Cu at 1.98 to 2.00 Å (Se–O–Cu 125 to 126°) and 1 Bi at 2.44 to 2.71 Å. The shortest Cu–Se distance is 3.28 Å and Bi–Cu 3.32 Å.", "The strongest bonds, judged by their lengths, form layers, and the shortest contact between those is Bi–O at 2.71 Å.", "Formation energy: −0.685 eV per atom, from rhombohedral Bi (space group R-3m), fcc Cu (space group Fm-3m), trigonal Se (space group P3_121), Cl₂ molecules and O₂ molecules.", "Magnetism: antiferromagnetic, with no net moment. Spins are parallel out to 3.25 Å, and opposed in all of the Cu1–Cu2 pairs at 3.31 Å. The spins form (012) layers 1.1 to 1.7 Å apart, three up and three down. The moments within atomic spheres, whose radii are about 0.4 of each atom's shortest bond and so grow with it, are Cu1 ±0.57, Cu2 ±0.58, O1 ±0.07, O2 ±0.24, O3 ±0.04, O4 ±0.05, O5 ±0.06, O6 ±0.05 μB.", "This is the lowest state found from 19 collinear starts. On the structure relaxed from parallel spins, rougher runs with fewer k-points give the states these energies in meV per Cu, by the share of Cu–Cu pairs that are opposed: this order (none at 3.18 Å, half at 3.27 Å, none at 6.37 Å, half at 6.40 Å, all at 6.54 Å, none at 7.17 Å and all at 7.21 Å), −1.8; none at 3.18 Å, half at 3.27 Å, none at 6.37 Å, half at 6.40 Å, none at 6.54 Å, none at 7.17 Å and none at 7.21 Å, −1.7; none at 3.18 Å, half at 3.27 Å, none at 6.37 Å, half at 6.40 Å, all at 6.54 Å, all at 7.17 Å and none at 7.21 Å, −1.5; none at 3.18 Å, none at 3.27 Å, none at 6.37 Å, all at 6.40 Å, none at 6.54 Å, all at 7.17 Å and all at 7.21 Å, −0.4; parallel, 0; all at 3.18 Å, half at 3.27 Å, none at 6.37 Å, half at 6.40 Å, none at 6.54 Å, none at 7.17 Å and none at 7.21 Å, +8.5. With each relaxed and with the full k-points, this state lies 3.6 meV per Cu below parallel spins. The list leaves out further states, from +2.9 up.", "By our own fit to the orders' energies, the couplings compete. So a non-collinear order, which this search leaves out, may be lower on the undistorted crystal, although this order's distortion can make up for that.", "Band gap (revPBE+D3): 0.67 eV, indirect. The least direct gap is 0.71 eV. That is in the zone of the magnetic cell, which is twice as large as the crystal's primitive cell and folds its bands. Spin–orbit coupling, which is left out, may narrow or close this gap. In our tests on 266 insulators with bismuth, pooled over methods from PBE and r²SCAN to hybrids and G₀W₀, it took 0.45 eV off the gap in the median, and up to 1.7."], "on_the_method": {"caveats": ["By our own fit to the orders' energies, the couplings compete. So a non-collinear order, which this search leaves out, may be lower on the undistorted crystal, although this order's distortion can make up for that."]}}, "run_times": {"this_calculation": ["The learned potential PET-MAD, first guess at the structure, which DFT may not use (30 atoms): 13 s on 4 vCPUs (AMD EPYC).", "revPBE+D3 single point, 6 runs (30 atoms): from 23 s (36 k-points, light settings) to 69 s (36 k-points, spin-polarised, light settings) on 4 vCPUs, summing to 4.0 min.", "revPBE+D3 single point, 16 runs (spin-polarised): from 8 s (30 atoms, 36 k-points, light settings) to 86 s (60 atoms, 16 k-points, light settings) on 16 vCPUs, summing to 7.3 min.", "revPBE+D3 relaxation, 6 runs (spin-polarised): from 16 s (30 atoms, 96 k-points, 2 steps) to 2.9 min (60 atoms, 24 k-points, 9 steps) on 16 vCPUs, summing to 6.0 min.", "revPBE+D3 single point with band energies, 3 runs (60 atoms, 48 k-points, spin-polarised): from 74 s (bands at 6 k-points) to 4.1 min (bands at 28 k-points) on 16 vCPUs, summing to 8.4 min.", "s-dftd3, D3 dispersion energies at several volumes (60 atoms): 1 s on 4 vCPUs (AMD EPYC).", "Together these used 6.1 vCPU-hours."]}}